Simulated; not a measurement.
{"formula": "RbSbS6", "space_group": "P2_1/c", "property": "Mössbauer parameters", "of": {"nucleus": "121Sb"}, "method": {"name": "r²SCAN+rVV10", "program": "dft", "known_error": "In our tests its isomer shifts missed 16 measured ones by 0.5 mm/s on average, and its quadrupole couplings missed 83 measured ones of various elements, three of them Sb's, by 10% in the median."}, "notes": ["The parameters are for atoms at rest. Velocities are for the γ ray of 37.13 keV. The coupling is eQVzz, for the ground level's tabulated quadrupole moment Q of −543 mb (Stone, IAEA, INDC(NDS)-0833, 2021).", "The isomer shift is against InSb, from the density at the nucleus by a straight line that is fitted to the measured shifts of 16 sites. In our tests that line put InSb itself at +0.47 mm/s, and not at zero. How well it ranks similar crystals hasn't been tested.", "Spin–orbit coupling is left out, which can move the gradients at and beside Sb. In our tests it moved some heavy elements' by next to nothing, and Bi's in Bi₂Se₃ by over half.", "The remaining notes are on the crystal's structure and ground state.", "The gap in r²SCAN+rVV10 is typically 20 to 30% too narrow, by our tests."], "values": {"sites": {"Sb": {"isomer_shift_mm_per_s": -4.39, "quadrupole_coupling_mm_per_s": 11.79, "Vzz_1e21_V_per_m2": -26.9, "asymmetry": 0.15, "Vzz_axis": "at 26° to its shortest bond (to S)"}}}, "structure": {"cell": {"a": 5.798, "b": 14.263, "c": 11.19, "beta": 108.43}, "sites": [["Rb", "4e", 0.2111, 0.083, 0.3085], ["Sb", "4e", 0.4214, 0.0962, 0.8815], ["S", "4e", 0.0989, 0.1885, 0.5623], ["S", "4e", 0.1446, 0.6127, 0.6222], ["S", "4e", 0.2123, 0.7261, 0.7429], ["S", "4e", 0.2473, 0.68, 0.9233], ["S", "4e", 0.2579, 0.0619, 0.6278], ["S", "4e", 0.3916, 0.5719, 0.3725]], "relaxed_in": "r²SCAN+rVV10", "starting_structure": "a guess, made by putting other elements into another crystal's structure, and relaxing or resizing it with learned potentials"}, "ground_state": {"method": "r²SCAN+rVV10", "program": "dft", "energy_above_hull_meV_per_atom": 5, "magnetic_order": "none"}, "notes_on_the_results": {"notes": ["By Löwdin's projections, Sb's valence shell holds 1.80 s and 2.46 p electrons, of which the p orbital along the axis of Vzz holds 0.98 electrons, and the two across it 0.74 each on average. These counts move charge from anions to cations, so they compare only between sites with like neighbours, and to about 0.03 electron. In our tests such counts followed large changes of a gradient, but not always those of about 10%. In a few test crystals an s electron was worth about −19 mm/s of shift, and a p electron +1."]}, "run_times": {"this_property": ["r²SCAN+rVV10 single point with electric field gradients (32 atoms, 48 k-points): 19 s on 16 vCPUs (Intel Xeon).", "r²SCAN+rVV10 single point (32 atoms, 48 k-points): 43 s on 16 vCPUs (Intel Xeon).", "Together these used 17 vCPU-minutes."]}}